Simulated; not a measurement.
{"formula": "AlN", "space_group": "P6_3mc", "property": "point defect", "of": {"defect": "Sb on Al's site"}, "method": {"name": "DD-RSH-CAM supercell at one k-point, with the atoms relaxed from where r²SCAN left them after a search in PBEsol, and corrected for its size, with r²SCAN's changes of energy in a larger supercell of 156 atoms", "program": "VASP 6.6.1, with our DFT code for the band gap and the permittivities, and pydefect 0.10.1 for the correction", "known_error": "This sort of defect wasn't checked systematically, but donors' levels deeper than 0.1 eV were 0.4 eV from measured ones on average, and anion vacancies' 0.2 eV; those tests had no larger supercell and no relaxation in the hybrid. This method failed a later check on impurities of many sorts, though it would have passed without the cases in Ge. It missed 6 of 24 measured levels, and we allowed at most a fifth. With each missed one put at a band edge, it was off by 19% of the gap on average, and a guess of mid-gap by 28%. That leaves out 82 more, which it hadn't settled or hadn't been run for. Of the 17 in hosts other than Ge it missed 3, and was off by 14%, against that guess's 25%."}, "notes": ["Charges from +2 to −4 were calculated, in a supercell of 64 atoms whose images lie 9.6 Å apart. There, at one mean-value k-point, away from Γ, VASP relaxed 27 defect structures with PBEsol, and then, with r²SCAN, the best at each charge that the defect held. A relaxation stops, often at its first step in the second functional, once it is predicted to gain under 4 meV more in the first or 8 meV in the second, and that gain is counted. One that runs out of steps may have up to 50 meV left. The size correction (after Kumagai and Oba) uses a static permittivity of 7.7 to 9.1 by axis.", "Only the nearest neighbours are listed, so longer bonds may be left out.", "The remaining notes are on the crystal's structure and ground state.", "The gap in r²SCAN is typically 20 to 30% too narrow, by our tests."], "caution": "Some of these results are doubtful; see the notes after them.", "values": {"host_band_gap_eV": 6.47, "stable_charges": [2, 0, -2, -4], "further_charges_may_be_stable": true, "transition_levels": [{"charges": "+2/0", "above_valence_band_eV": 3.99, "below_conduction_band_eV": 2.48}, {"charges": "0/-2", "above_valence_band_eV": 5.41, "below_conduction_band_eV": 1.06}, {"charges": "-2/-4", "above_valence_band_eV": 6.27, "below_conduction_band_eV": 0.2}]}, "structure": {"cell": {"a": 3.107, "c": 4.979}, "sites": [["Al", "2b", "1/3", "2/3", 0], ["N", "2b", "1/3", "2/3", 0.3816]], "relaxed_in": "r²SCAN", "starting_structure": "a measured one from the Crystallography Open Database"}, "ground_state": {"method": "r²SCAN", "program": "our DFT code", "energy_above_hull_meV_per_atom": 0, "magnetic_order": "none"}, "notes_on_the_results": {"notes": ["VASP then relaxed the perfect cell and seven of the defect's structures in DD-RSH-CAM, on the same lattice. The perfect cell's atoms hardly moved. The valence-band top is the perfect cell's highest level, moved by r²SCAN's step from its k-point to the true top, and the gap of 6.5 eV is DD-RSH-CAM's by our DFT code. DD-RSH-CAM's share of exact exchange falls from 100% at short range to 24% at long range, which is the inverse of the crystal's electronic permittivity, and is half way between at 0.3 Å.", "With r²SCAN, VASP also relaxed the states that are stable or nearly so in a larger supercell, of 156 atoms whose images lie 12.3 Å apart, and corrected them likewise. That changed their energies by −0.11 eV at +2, −0.06 eV at +1, +0.08 eV at 0, +0.06 eV at −1, +0.08 eV at −2, +0.15 eV at −3 and +0.17 eV at −4. DD-RSH-CAM wasn't run in that cell, and its energies at those charges are given the same changes. A still larger cell might move a level by up to as much again, either way.", "As the Fermi level rises through the gap, the defect's charge goes from +2 to 0, then −2, then −4. (+2/0) lies 3.99 eV above the valence-band top and 2.48 eV below the conduction-band bottom. It takes more than one electron at once (negative U), and there the charge +1 lies 0.16 eV higher. (0/−2) lies 5.41 eV above the valence-band top and 1.06 eV below the conduction-band bottom. It takes more than one electron at once, but there the charge −1 lies 0.04 eV higher, so near that a negative U isn't shown. (−2/−4) lies 6.27 eV above the valence-band top and 0.20 eV below the conduction-band bottom. It takes more than one electron at once, but there the charge −3 lies 0.05 eV higher, so near that a negative U isn't shown.", "Counting from the valence-band top, the study from r²SCAN's energies, in HSE06's gap of 5.6 eV, has (+2/+1) at 3.20 eV; (+1/0) at 3.36 eV; (0/−1) at 4.83 eV; (−1/−2) at 5.00 eV. That puts (+2/+1) 2.40 eV, (+1/0) 2.24 eV, (0/−1) 0.77 eV and (−1/−2) 0.60 eV below HSE06's conduction-band bottom.", "At a charge of +2, it has 4 N at 1.96 Å, where Al had 4 N at 1.89 Å. At a charge of 0, it has 3 N at 2.04 Å, where Al had 4 N at 1.89 Å (of which 1 N is now 2.73 Å away), and one N atom has moved 0.9 Å away from the defect's site. At a charge of −2, it has 3 N at 2.12 to 2.54 Å, where Al had 4 N at 1.89 Å (of which 1 N is now 2.84 Å away), and lies 0.4 Å off the site, and one N atom has moved 0.9 Å away from the defect's site. At a charge of −4, it has 2 N at 2.25 to 2.38 Å and 1 Al at 2.57 Å, where Al had 4 N at 1.89 Å (of which 2 N are now 2.85 Å away), and lies 0.5 Å off the site, and one N atom has moved 0.9 Å away from the defect's site.", "The defect's own relaxation in DD-RSH-CAM gained 0.06 eV at +2, 0.04 eV at +1, 0.07 eV at 0, 0.05 eV at −1, 0.04 eV at −2, 0.04 eV at −3 and 0.05 eV at −4.", "The following capture's numbers are only for information, and aren't settled, since one of its two states isn't counted as stable. At a charge of 0 the defect can capture a hole from the valence-band top, which frees 3.83 eV. The atoms then move, by 3.1 amu^½ Å in mass-weighted distance, and give 1.42 eV to phonons, so the emission peaks at 2.41 eV. Of that relaxation, 0.30 eV is the correction for the cell's size, mostly for the ions' polarisation beyond it. The motion and its forces are only those within the cell. By the forces that set off that motion, the phonons' mean energy is 61 meV, and so the Huang–Rhys factor is 23. That makes the band 0.69 eV wide at half its height in the cold, and 0.76 eV at 300 K. The two states' parabolas cross 1.0 eV up, which is the classical barrier to capture without light. Any error in DD-RSH-CAM's gap passes into these energies. This capture is at the level (+1/0), 3.83 eV above the valence-band top and 2.64 eV below the conduction-band bottom. That isn't among the levels above, since the state at a charge of +1 misses being stable by 0.16 eV where it comes nearest. In that state, with one unpaired electron and 90% of the atoms' spin on four N and one Sb, it has 4 N at 2.05 to 2.13 Å, where Al had 4 N at 1.89 Å.", "That near the conduction-band bottom, and at so high a charge, (−2/−4) may not lie in the gap at all, given the error of the correction for the cell's size.", "The functionals r²SCAN, HSE06 and DD-RSH-CAM agree that this defect can turn positive (a donor level) or negative (an acceptor level), but not on its charges: in r²SCAN it is stable at a charge of +2, +1, 0, −1 and −2; in HSE06 at +2, 0 and −2; in DD-RSH-CAM at +2, 0, −2 and −4. A level counts here however deep it is, and needn't dope the crystal. Further charges may be stable in HSE06 and DD-RSH-CAM. Of the levels that can be compared, (+2/0) differs most: HSE06 and DD-RSH-CAM put it 58% and 62% of the way up their gaps, and differ by 4% of the gap. These results aren't independent: each hybrid starts from r²SCAN's structures and spins and tries no other charge, and r²SCAN takes HSE06's band edges.", "Across a series of dopants on Al's site in this crystal, r²SCAN, HSE06 and DD-RSH-CAM mostly agree on the trend of the levels that all three give as values. Among 11 dopants, 52 pairs of those levels have the same charges and lie at least 5% of the gap apart in some functional, and all three put 49 of these pairs in the same order. That leaves out any level that one of them doesn't settle, on which they may agree less. On whether a dopant can turn positive, negative, both or neither anywhere in the gap, they agree for 10 of the 13 whose stable charges all three give.", "The remaining notes are on the crystal's structure and ground state.", "Only estimates put some other structures of this formula higher, so one may still be lower. They rest partly on a stored DFT result in our DFT code's r²SCAN, and partly on structures that a learned potential relaxed, and DFT didn't."]}, "run_times": {"this_property": ["Our DFT code, r²SCAN DFPT permittivity and Born charges with their ground state (4 atoms, 320 k-points, further k-points of its own for the field's response): 12 s on 4 vCPUs (Intel Xeon).", "Our DFT code, RPA@r²SCAN dielectric matrix at one q-point with its ground state (4 atoms, 18 k-points, 374 empty bands, 150 eV screening cutoff): 3 s on 4 vCPUs (AMD EPYC).", "Our DFT code, DD-RSH-CAM single point (4 atoms, 144 k-points): 3 s on 16 vCPUs (AMD EPYC).", "Our DFT code, r²SCAN single point (4 atoms, 320 k-points): 4 s on 4 vCPUs (AMD EPYC).", "Our DFT code, HSE06 single point (4 atoms, 144 k-points): 3 s on 16 vCPUs (AMD EPYC).", "Our DFT code, r²SCAN single point with band energies (4 atoms, 600 k-points, bands at 4 k-points): 4 s on 4 vCPUs (AMD EPYC).", "Our DFT code, r²SCAN DFPT Γ-point phonons, permittivity and Born charges with their ground state (4 atoms, 320 k-points, further k-points of its own for the field's response): 8 s on 4 vCPUs (Intel Xeon).", "pydefect, finite-size charge corrections, 42 runs: 1 to 3 s each on 4 vCPUs (AMD EPYC), summing to 84 s.", "Its runs, timed or not, include those on the perfect crystal, and the semilocal search for the defect's structures."]}}